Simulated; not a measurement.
{"formula": "Ca4Mg3H14", "space_group": "P-62m", "property": "band gap under pressure", "method": {"name": "r²SCAN, from cells of slightly less and more volume with the shape and atoms relaxed, at 0 K", "program": "dft", "known_error": "In our tests of r²SCAN on nine mostly stiff crystals without moments, the gap's dE/d ln V was on average 1.0 eV from the measured one and its dE/dP 7 meV per GPa, though a soft crystal's error per GPa can be many times that."}, "notes": ["The remaining notes are on the crystal's structure and ground state.", "The gap in r²SCAN is typically 20 to 30% too narrow, by our tests."], "caution": "Some of these results are doubtful; see the notes after them.", "values": {"gap_slope_with_pressure_meV_per_GPa": -14.8, "gap_slope_with_log_volume_eV": 0.74, "least_direct_gap_slope_with_log_volume_eV": -0.92, "hydrostatic_bulk_modulus_GPa": 50.1}, "structure": {"cell": {"a": 6.208, "c": 6.859}, "sites": [["Ca", "2c", "1/3", "2/3", 0], ["Ca", "2e", 0, 0, 0.2334], ["Mg", "3g", 0.4419, 0, 0.5], ["H", "2d", "1/3", "2/3", 0.5], ["H", "3f", 0.7372, 0, 0], ["H", "3g", 0.7691, 0, 0.5], ["H", "6i", 0.3883, 0, 0.2247]], "relaxed_in": "r²SCAN", "starting_structure": "a calculated one from the Materials Project"}, "ground_state": {"method": "r²SCAN", "program": "dft", "energy_above_hull_meV_per_atom": 1, "band_gap_eV": 3.61, "magnetic_order": "none"}, "notes_on_the_results": {"notes": ["With 2% less and more volume (steps of 0.02 in ln V), and the shape and atoms relaxed, the pressure changes by +1.04 and −0.96 GPa, which is a bulk modulus of 50.1 GPa. Each 1% of volume changes a by 0.34% and c by 0.32%.", "The r²SCAN gap changes by −15 meV when squeezed and by +14 meV when stretched, so dE/d ln V is 0.74 eV and dE/dP is −14.8 meV per GPa.", "The least direct gap changes by +19 meV when squeezed and by −18 meV when stretched, so its dE/d ln V is −0.92 eV and its dE/dP is 18.3 meV per GPa.", "A slope of under 1 eV in the volume is within the method's error, so even its sign is unsure."]}, "run_times": {"this_property": ["r²SCAN relaxation in a fixed cell, 5 runs (21 atoms, 6×6×6 k-mesh): from 8 s (1 step) to 20 s (4 steps) on 16 vCPUs (AMD EPYC), summing to 70 s.", "r²SCAN single point with band energies, 2 runs (21 atoms, 4×4×4 k-mesh, bands at 41 k-points): 22 s each on 4 vCPUs (AMD EPYC).", "r²SCAN single point with band energies (21 atoms, 4×4×4 k-mesh, bands at 41 k-points): 9 s on 16 vCPUs (AMD EPYC).", "Together these used 24 vCPU-minutes."]}}